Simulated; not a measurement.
{"formula": "AgCuS", "space_group": "Pnma", "property": "point defect", "of": {"defect": "interstitial H"}, "method": {"name": "DD-RSH-CAM supercell at one k-point, with the atoms held where r²SCAN left them after a search in PBEsol, and corrected for its size", "program": "VASP 6.6.1, with our DFT code for the band gap and the permittivities, and pydefect 0.10.1 for the correction", "known_error": "Hydrogen's levels were 0.13 eV from measured ones on average in eight semiconductors."}, "notes": ["Charges from +1 to −1 were calculated, in a supercell of 48 atoms whose images lie 10.3 Å apart. There, at one mean-value k-point, away from Γ, VASP relaxed 13 defect structures with PBEsol, and then, with r²SCAN, the best at each charge that the defect held. A relaxation stops, often at its first step in the second functional, once it is predicted to gain under 4 meV more in the first or 8 meV in the second, and that gain is counted. One that runs out of steps may have up to 50 meV left. The size correction (after Kumagai and Oba) uses a static permittivity of 12 to 22 by axis.", "Only its likeliest places were calculated, so a lower one may have been missed. Only the nearest neighbours are listed, so longer bonds may be left out.", "The remaining notes are on the crystal's structure and ground state.", "A measured crystal that otherwise matches it is reported with a distortion to a lower symmetry, which the calculated one lacks.", "r²SCAN puts Cu's and Ag's filled d levels too high, so such a compound's gap is typically 0.6 to 1.1 eV too narrow, and can close."], "values": {"host_band_gap_eV": 1.35, "stable_charges": [1, -1], "transition_levels": [{"charges": "+1/-1", "above_valence_band_eV": 0.84, "below_conduction_band_eV": 0.51}]}, "structure": {"cell": {"a": 8.156, "b": 3.98, "c": 6.577}, "sites": [["Ag", "4c", 0.0127, 0.25, 0.1787], ["Cu", "4c", 0.24, 0.25, 0.8015], ["S", "4c", 0.2268, 0.25, 0.4519]], "relaxed_in": "r²SCAN", "starting_structure": "a measured one from the Crystallography Open Database"}, "ground_state": {"method": "r²SCAN", "program": "our DFT code", "energy_above_hull_meV_per_atom": 17, "magnetic_order": "none"}, "notes_on_the_results": {"notes": ["VASP then ran DD-RSH-CAM on three of the defect's structures and on the perfect cell, with the atoms held. Those are the states that were stable in r²SCAN or might become so, and the hybrid hasn't tested any other charge. The valence-band top is the perfect cell's highest level, moved by r²SCAN's step from its k-point to the true top, and the gap of 1.3 eV is DD-RSH-CAM's by our DFT code. DD-RSH-CAM's share of exact exchange falls from 100% at short range to 10% at long range, which is the inverse of the crystal's electronic permittivity, and is half way between at 0.4 Å. In our tests DD-RSH-CAM gives Cu₂O its measured gap, but makes those of CuCl, CuBr and CuI 0.5 to 0.8 eV too wide.", "As the Fermi level rises through the gap, the defect's charge goes from +1 to −1. (+1/−1) lies 0.84 eV above the valence-band top and 0.51 eV below the conduction-band bottom. It takes more than one electron at once (negative U), and there the charge 0 lies 0.42 eV higher by a hydrogen-like estimate.", "Counting from the valence-band top, the study from r²SCAN's energies, in HSE06's gap of 1.2 eV, has (+1/−1) at 0.61 eV. That puts (+1/−1) 0.61 eV below HSE06's conduction-band bottom.", "At a charge of +1, it has 1 S at 1.38 Å. At a charge of −1, it has 2 Cu at 1.66 to 1.80 Å and 2 Ag at 2.10 Å.", "The remaining notes are on the crystal's structure and ground state.", "The crystal's relaxation began in space group Pmc2_1 with 12 atoms in the primitive cell, and ended within 0.03 Å of the higher symmetry of space group Pnma."]}, "run_times": {"this_property": ["Our DFT code, r²SCAN DFPT permittivity and Born charges with their ground state (12 atoms, 200 k-points, further k-points of its own for the field's response): 61 s on 16 vCPUs (AMD EPYC).", "Our DFT code, RPA@r²SCAN dielectric matrix at one q-point with its ground state (12 atoms, 2 k-points, 891 empty bands, 150 eV screening cutoff): 21 s on 16 vCPUs (AMD EPYC).", "Our DFT code, DD-RSH-CAM single point (12 atoms, 72 k-points): 2.0 min on 16 vCPUs (AMD EPYC).", "Our DFT code, DD-RSH-CAM's screened stand-in single point with band energies (12 atoms, 72 k-points, bands at 2 k-points): 2.5 min on 16 vCPUs (AMD EPYC).", "Our DFT code, r²SCAN single point, 2 runs (12 atoms): 11 s (54 k-points) and 27 s (200 k-points) on 4 vCPUs (AMD EPYC).", "Our DFT code, HSE06 single point with band energies (12 atoms, 72 k-points, bands at 2 k-points): 1.9 min on 16 vCPUs (AMD EPYC).", "Our DFT code, r²SCAN single point with band energies (12 atoms, 108 k-points, bands at 4 k-points): 17 s on 4 vCPUs (AMD EPYC).", "Our DFT code, r²SCAN DFPT Γ-point phonons, permittivity and Born charges with their ground state (12 atoms, 200 k-points, further k-points of its own for the field's response): 2.9 min on 16 vCPUs (AMD EPYC).", "pydefect, finite-size charge corrections, 15 runs: 2 to 3 s each on 4 vCPUs, summing to 32 s.", "Its runs, timed or not, include those on the perfect crystal, and the semilocal search for the defect's structures."]}}